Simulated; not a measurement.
{"formula": "BiTi4S8", "space_group": "C2", "property": "band gap", "method": {"name": "HSE06, without phonons or spin–orbit coupling", "program": "dft", "known_error": "In our tests on 44 magnetic insulators of 3d metals, HSE06 missed the measured gap, mostly an edge of absorption, by 0.7 eV on average, and was usually too wide."}, "notes": ["Whether the gap is direct is judged in the zone of the magnetic cell, which is twice as large as the crystal's primitive cell and folds its bands.", "Spin–orbit coupling, which is left out, may narrow or close this gap.", "In our tests on 266 insulators with bismuth, it took 0.45 eV off the gap in the median, and up to 1.7.", "HSE06 can hold up moments and open a false gap in a compound that is really a metal, as many with one d electron or a mixed valence are.", "HSE06 with spin–orbit coupling isn't set up here for magnets.", "The remaining notes are on the crystal's structure and ground state.", "r²SCAN can choose the wrong magnetic order, or give one to a crystal that really has none."], "caution": "The crystal's structure or ground state is in some doubt; see the notes after the results.", "values": {"band_gap_eV": 0.97, "gap_type": "indirect", "least_direct_gap_eV": 1.02, "band_gap_with_spin_orbit_eV": null, "sizes_of_the_largest_moments_within_atomic_spheres_μB": {"Ti": 0.66}}, "structure": {"cell": {"a": 12.033, "b": 7.007, "c": 7.766, "beta": 121.29}, "sites": [["Bi", "2a", 0, 0, 0], ["Ti", "2b", 0, 0.4874, 0.5], ["Ti", "2b", 0, 0.9308, 0.5], ["Ti", "4c", 0.2423, 0.6876, 0.4944], ["S", "4c", 0.007, 0.7037, 0.2666], ["S", "4c", 0.0143, 0.2033, 0.3032], ["S", "4c", 0.2375, 0.9398, 0.7076], ["S", "4c", 0.2381, 0.4447, 0.7161]], "relaxed_in": "r²SCAN", "starting_structure": "a calculated one from the Alexandria database"}, "ground_state": {"method": "r²SCAN", "program": "dft", "energy_above_hull_meV_per_atom": 56, "band_gap_eV": 0.17, "band_gap_with_spin_orbit_eV": 0.0, "magnetic_order": "antiferromagnetic"}, "notes_on_the_results": {"notes": ["The remaining notes are on the crystal's structure and ground state.", "The crystal's relaxation began in space group R-3m with 13 atoms in the primitive cell, and didn't keep that symmetry.", "Against the structure on which the magnetic orders were first compared, the lowest one's relaxation strains the crystal by up to 1.5% and shifts atoms by up to 0.33 Å."]}, "run_times": {"this_property": ["HSE06 single point with band energies, 2 runs (26 atoms, 15 k-points, spin-polarised): 97 s (bands at 5 k-points) and 2.0 min (bands at 8 k-points) on 16 vCPUs (AMD EPYC).", "HSE06 single point with band energies (26 atoms, 15 k-points, bands at 8 k-points, spin-polarised): 72 s on 32 vCPUs (AMD EPYC).", "PBEsol+U single point, 2 runs (26 atoms, 9 k-points, spin-polarised): 18 to 22 s each on 4 vCPUs (AMD EPYC).", "PBEsol+U search for the lowest filling of the orbitals (26 atoms, 9 k-points, spin-polarised, light settings): 3.7 min on 4 vCPUs (AMD EPYC).", "Together these used 1.9 vCPU-hours."]}}